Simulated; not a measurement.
{"formula": "La2NiRh4As3", "space_group": "P-4m2", "property": "magnetic ground state among collinear orders", "method": {"name": "r²SCAN", "program": "dft", "known_error": "On metals of V to Ni other than oxides and halides in our tests, it told rightly whether a magnet has a net moment or is an antiferromagnet in 82 of 96, made strong magnets' net moments 14% too large on average, and gave moments to 13 of 22 that have no magnetic order. Its competing phases and elements may have used any of our builds. Put on one zero, their energies agreed within 0.13 meV per atom in nine of ten, but about one magnetic run in fifty ended in another state."}, "notes": ["The moments are spins alone, and a site's is that within a sphere whose radius is about 0.4 of its atom's shortest bond.", "A label such as Rh1 counts that element's sites, in the structure's order.", "Moments that are too large can reverse the polarisation's sign, as they do in iron.", "In our tests r²SCAN made most magnetic metals' net moments too large, a few by over half. A weak moment can be several times too large, and even a large one may not be real."], "caution": "Some of these results are doubtful; see the notes after them.", "values": {"magnetic_order": "ferromagnetic", "kind_of_order_is_decided_in_this_method": false, "net_moment_μB_per_formula_unit": 0.77, "magnetisation_T": 0.05, "site_moments_μB": {"Ni": 0.67, "Rh1": -0.07, "Rh2": -0.08, "Rh3": 0.16}, "spin_polarisation_at_fermi_level_percent": -32, "list_of_orders": [{"order": "parallel spins", "energy_meV_per_magnetic_atom": 0}, {"order": "spins opposed in none of the Ni–Ni pairs at 4.24 Å and all at 10.07 Å", "energy_meV_per_magnetic_atom": 3.0}, {"order": "spins opposed in 1/4 of the Ni–Ni pairs at 4.24 Å and none at 10.07 Å", "energy_meV_per_magnetic_atom": 16.3}, {"order": "spins opposed in half of the Ni–Ni pairs at 4.24 Å and all at 10.07 Å (0.5 μB on Ni)", "energy_meV_per_magnetic_atom": 22}]}, "structure": {"cell": {"a": 4.239, "c": 10.07}, "sites": [["La", "2g", 0, 0.5, 0.2407], ["Ni", "1a", 0, 0, 0], ["Rh", "1c", 0.5, 0.5, 0.5], ["Rh", "1d", 0, 0, 0.5], ["Rh", "2g", 0, 0.5, 0.8782], ["As", "1b", 0.5, 0.5, 0], ["As", "2g", 0, 0.5, 0.637]], "relaxed_in": "r²SCAN", "starting_structure": "a calculated one from the Alexandria database"}, "ground_state": {"method": "r²SCAN", "program": "dft", "energy_above_hull_meV_per_atom": 27}, "notes_on_the_results": {"notes": ["By their coarse meshes of k-points, the list's energies can be several meV off.", "The polarisation is averaged over about 0.1 eV, and is negative since it favours the minority spin.", "The magnetic order is undecided, since the lowest states are too close to rank with confidence. One of them has opposed spins and no net moment, and the values are for another.", "This is the lowest state found from eight collinear starts. The list's distances and energies, per Ni, are from rougher runs with fewer k-points, on the structure relaxed from parallel spins. With the full k-points, and relaxed only where that promised a gain, the best other state lies 2.4 meV per Ni higher. The list leaves out further states, from +25 up."]}}